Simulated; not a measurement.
{"formula": "CaZnGe2O6", "space_group": "C2/c", "property": "point defect", "of": {"defect": "Al on Ge's site"}, "method": {"name": "HSE06 supercell at one k-point, with the atoms held where r²SCAN left them after a search in PBEsol, and corrected for its size", "program": "VASP 6.6.1, with our DFT code for the band gap and the permittivities, and pydefect 0.10.1 for the correction", "known_error": "Only two deep acceptors' levels were checked, which were 0.06 and 0.13 eV deeper than measured; it binds localised holes less deeply than our study in r²SCAN, by up to 2 eV in the widest gaps."}, "notes": ["Charges from +3 to −1 were calculated, in a supercell of 80 atoms whose images lie 10.2 Å apart. There, at one mean-value k-point, away from Γ, VASP relaxed 18 defect structures with PBEsol, and then, with r²SCAN, the best at each charge that the defect held. A relaxation stops, often at its first step in the second functional, once it is predicted to gain under 4 meV more in the first or 8 meV in the second, and that gain is counted. One that runs out of steps may have up to 50 meV left. The size correction (after Kumagai and Oba) uses a static permittivity of 9.9 to 10.4 by axis.", "This Al has no valence electron left to give once the defect's charge is −1, so at +1 the further holes are on the host's atoms. Only the nearest neighbours are listed, so longer bonds may be left out.", "The remaining notes are on the crystal's structure and ground state.", "The gap in r²SCAN is typically 20 to 30% too narrow, by our tests."], "caution": "Some of these results are doubtful; see the notes after them.", "structure": {"cell": {"a": 10.173, "b": 8.958, "c": 5.434, "beta": 105.26}, "sites": [["Ca", "4e", 0, 0.1956, 0.25], ["Zn", "4e", 0, 0.5916, 0.25], ["Ge", "8f", 0.2157, 0.0986, 0.7732], ["O", "8f", 0.1085, 0.4076, 0.1343], ["O", "8f", 0.1372, 0.2631, 0.6564], ["O", "8f", 0.1413, 0.0294, 0.0153]], "relaxed_in": "r²SCAN", "starting_structure": "a measured one from the Crystallography Open Database"}, "values": {"host_band_gap_eV": 4.5, "stable_charges": null, "transition_levels": [{"charges": "+1/0", "above_valence_band_eV": null, "below_conduction_band_eV": null}, {"charges": "0/-1", "above_valence_band_eV": 1.08, "below_conduction_band_eV": 3.42}]}, "ground_state": {"method": "r²SCAN", "program": "our DFT code", "energy_above_hull_meV_per_atom": 10, "magnetic_order": "none"}, "notes_on_the_results": {"notes": ["VASP then ran HSE06 on four of the defect's structures and on the perfect cell, with the atoms held. Those are the states that were stable in r²SCAN or might become so, and the hybrid hasn't tested any other charge. The valence-band top is the perfect cell's highest level, moved by r²SCAN's step from its k-point to the true top, and the gap of 4.5 eV is HSE06's by our DFT code.", "As the Fermi level rises through the gap, the defect's charge seems to go from +1 to 0, then −1. (+1/0) isn't settled, and came out 0.93 eV above the valence-band top and 3.57 eV below the conduction-band bottom. (0/−1) lies 1.08 eV above the valence-band top and 3.42 eV below the conduction-band bottom.", "Counting from the valence-band top, the study from r²SCAN's energies, in the same gap, has (+1/0) unsettled at 0.33 eV; (0/−1) at 1.48 eV. That study's energy at a charge of 0 isn't plain r²SCAN's, whose self-interaction tends to spread a carrier. The trapped hole's energy is taken from its orbital, as calculated in the same structure without that carrier. That study's figures are by VASP.", "At a charge of −1, it has 4 O at 1.72 to 1.80 Å, where Ge had 4 O at 1.72 to 1.81 Å. At a charge of 0, with one unpaired electron and 81% of the atoms' spin on one O, it has 4 O at 1.71 to 1.80 Å, where Ge had 4 O at 1.72 to 1.81 Å. At a charge of +1, it has 5 O at 1.75 to 1.94 Å, where Ge had 4 O at 1.72 to 1.81 Å, and lies 0.9 Å off the site, and one O atom has moved 1.6 Å off its site, and two O have formed a bond of 1.54 Å.", "With self-interaction taken out, the study in r²SCAN traps a hole 1.48 eV from the valence-band top, at a charge of 0. Methods can differ by half an eV or more on such a carrier, even on one structure.", "These further numbers aren't settled. In r²SCAN, a state at a charge of +2 lies 0.47 eV below the two that cross at (+1/0). That study leaves it out, since it can't put a further, loosely held hole on the same footing as the trapped first one, and the hybrid hasn't tested that charge. That leaves the list of stable charges and the level (+1/0) unsettled.", "In the study in r²SCAN, the last hole at a charge of +1 is bound hardly more deeply, if at all, than one that traps itself in the perfect crystal, which gains 0.47 eV with its self-interaction avoided. So it may belong or pass to the host, and that charge may not be stable. HSE06 often makes so wide a gap too narrow, by a few tenths of an eV or, in the widest, by over 2 eV, so levels may lie further from one edge or both than is given, and one just inside the true gap may be missed."]}, "run_times": {"this_property": ["Our DFT code, r²SCAN single point (20 atoms, 45 k-points): 20 s on 4 vCPUs (Intel Xeon Platinum 8488C).", "Our DFT code, HSE06 single point with band energies (20 atoms, 30 k-points, bands at 1 k-point): 74 s on 16 vCPUs (Intel Xeon).", "Our DFT code, r²SCAN single point with band energies (20 atoms, 90 k-points, bands at 4 k-points): 11 s on 4 vCPUs (AMD EPYC).", "Our DFT code, r²SCAN DFPT Γ-point phonons, permittivity and Born charges with their ground state (20 atoms, 45 k-points, further k-points of its own for the field's response): 44 s on 16 vCPUs (AMD EPYC).", "pydefect, finite-size charge corrections, 26 runs: 1 to 3 s each on 4 vCPUs, summing to 58 s.", "Its runs, timed or not, include those on the perfect crystal, and the semilocal search for the defect's structures."]}}